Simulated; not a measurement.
{"formula": "Sc2ZrN2", "space_group": "Immm", "property": "vacancy", "of": {"defect": "Sc vacancy", "charge": 0}, "method": {"name": "r²SCAN supercell, relaxed in a fixed cell", "program": "dft", "known_error": "In 25 pure metals the vacancy's energy was 0.3 eV from the measured one on average and up to 1.1 eV off; no alloy or metallic compound was checked, and of magnetic compounds only two oxides, whose O vacancies were 0.3 and 0.9 eV too high."}, "notes": ["It is in a supercell of 50 atoms that repeats every 9.5 Å.", "In the compound the chemical potential of Sc is at most its element's, and wherever it is lower, the vacancy costs less by as much."], "values": {"formation_energy_with_its_atom_put_in_its_element_eV": 3.59, "the_same_with_no_atom_moved_eV": 4.36, "element_as": "hcp Sc (space group P6_3/mmc, ferromagnetic in r²SCAN, unlike the real metal; the moments lower that metal by about 40 meV per Sc atom)", "change_of_net_moment_muB": 0.0}, "structure": {"cell": {"a": 3.223, "b": 4.477, "c": 9.833}, "sites": [["Sc", "4i", 0, 0, 0.3174], ["Zr", "2a", 0, 0, 0], ["N", "4j", 0.5, 0, 0.1652]], "relaxed_in": "r²SCAN", "starting_structure": "a calculated one from the Alexandria database"}, "ground_state": {"method": "r²SCAN", "program": "dft", "energy_above_hull_meV_per_atom": 68, "magnetic_order": "none"}, "notes_on_the_results": {"notes": ["Relaxing moves the nearest atoms: 4 N by 0.15 Å outwards on average.", "A learned potential (PET-OMat) gave DFT its first guess, and found no other low minimum by pushing the atoms around this vacancy."]}, "run_times": {"this_property": ["The learned potential PET-OMat, relaxations of a supercell with a vacancy (49 atoms, 1 defect position): 29 s on 16 vCPUs (AMD EPYC).", "r²SCAN relaxation in a fixed cell, 2 runs (3×3×3 k-mesh): 45 s (49 atoms, 5 steps) and 45 s (50 atoms, 4 steps) on 16 vCPUs (AMD EPYC).", "r²SCAN single point, 5 runs: from 17 s (5 atoms, 2,160 k-points) to 2.9 min (49 atoms, 216 k-points) on 16 vCPUs, summing to 6.8 min.", "r²SCAN single point (5 atoms, 270 k-points): 9 s on 4 vCPUs (AMD EPYC).", "Together these used 2.4 vCPU-hours.", "Its runs, timed or not, include those on the perfect crystal, but not any shared ones behind its element's energy."]}}